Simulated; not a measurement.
{"formula": "Y12Fe6In", "space_group": "Im-3", "property": "plasma frequency and Fermi velocity", "method": {"name": "r²SCAN", "program": "The DFT code and BoltzTraP2 26.3.1", "known_error": "In our tests on 28 metals, its plasma frequencies missed the measured ones by 13% in the median and were mostly too high, most of all in the magnets Fe and FeSn, at 1.7 and 2.6 times the measured."}, "notes": ["BoltzTraP2 interpolated the bands from 433 irreducible k-points. The sums over the Fermi surface are at 300 K, without spin–orbit coupling. The plasma frequency is Drude's, unscreened. All electrons are taken to have one mean free path λ, which isn't calculated. Correlations that make electrons heavier are left out.", "These are the figures of the magnetic order that is given, and can change much with that order.", "The remaining notes are on the crystal's structure and ground state.", "r²SCAN puts the magnetic metals Cr, Fe and Co too low in energy beside many of their compounds, so one that has been made can seem unstable, most of all where that element is among its competing phases.", "r²SCAN can give a metal moments that are too large, or that the real one lacks, and can choose the wrong order."], "structure": {"cell": {"a": 9.839}, "sites": [["Y", "24g", 0, 0.193, 0.2963], ["Fe", "12e", 0.1112, 0, 0.5], ["In", "2a", 0, 0, 0]], "relaxed_in": "r²SCAN", "starting_structure": "a calculated one from the Alexandria database"}, "values": {"plasma_frequency_eV": 1.65, "rms_fermi_velocity_1e5_m_per_s": 1.79, "resistivity_times_mean_free_path_1e-16_ohm_m2": 34.0, "spin_polarisation_of_current_percent": -1}, "ground_state": {"method": "r²SCAN", "program": "dft", "energy_above_hull_meV_per_atom": 83, "magnetic_order": "ferromagnetic"}, "notes_on_the_results": {"notes": ["The mean plasma frequency is 1.16 eV for the majority spin and 1.17 eV for the minority spin, which add in squares. In these sums the two spins have 0.36 and 0.46 states per eV and atom, with root-mean-square velocities of 1.90 and 1.70 × 10⁵ m/s. With one relaxation time, the current's spin polarisation is 1%, in favour of the minority spin."]}, "run_times": {"this_property": ["r²SCAN single point with band energies, 10 runs (19 atoms, 6×6×6 k-mesh, spin-polarised): from 19 s (bands at 18 k-points) to 2.9 min (bands at 320 k-points) on 16 vCPUs, summing to 12 min.", "BoltzTraP2, band interpolation and Boltzmann transport, 5 runs (19 atoms, 20 bands): from 3 s (18 irreducible k-points) to 8 s (433 irreducible k-points) on 4 vCPUs (Intel Xeon), summing to 24 s.", "Together these used 3.2 vCPU-hours."]}}